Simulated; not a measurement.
{"formula": "In", "space_group": "I4/mmm", "property": "relaxed structure and ground state", "method": {"name": "vdW-DF-cx", "program": "VASP 6.6.1", "in_general": "The crystal is relaxed with density functional theory in VASP, a plane-wave PAW code, using vdW-DF-cx, a nonlocal van der Waals functional, with spin. DFT starts from a learned potential's guess (PET-MAD or PET-OMat) where that lies near the starting structure, and from the starting structure too where the guess goes far. A few collinear magnetic orders are tried wherever a moment survives, and the relaxation keeps the starting symmetry unless such an order lowers it. All this is at 0 K, for perfectly ordered crystals, without zero-point energy, spin–orbit coupling or a Hubbard U. VASP gives the energies, forces and stresses, and our own optimiser moves the atoms and the cell, with the stress corrected for the finite cutoff."}, "structure": {"cell": {"a": 3.199, "c": 5.045}, "sites": [["In", "2a", 0, 0, 0]], "relaxed_in": "vdW-DF-cx", "starting_structure": "a measured one from the Crystallography Open Database", "before_relaxation": {"space_group": "I4/mmm", "cell": {"a": 3.251, "c": 4.947}, "sites": [["In", "2a", 0, 0, 0]]}}, "values": {"volume_Å3_per_atom": 25.82, "density_g_per_cm3": 7.39, "formation_energy_eV_per_atom": 0.0, "band_gap_eV": 0.0, "magnetic_order": "none"}, "measured": ["Measured at an unlisted temperature: a = 3.251 Å and c = 4.947 Å (Moshopoulou et al., Acta Crystallographica B, 2006; COD 2100456). The relaxed volume is 1.3% smaller."], "notes_on_the_results": {"notes": ["Relaxed In: space group I4/mmm, 1 atom in the primitive cell, 25.82 Å³ per atom, 7.39 g/cm³", "Neighbours: In has 12 In (4 at 3.20 and 8 at 3.39 Å) [cuboctahedron].", "Formation energy: 0.000 eV per atom, from tetragonal In (space group I4/mmm).", "Magnetism: no moments survive from a start with parallel spins.", "Band gap (vdW-DF-cx): none, so it is a metal. The density of states at the Fermi level, averaged over about 0.1 eV, is 0.42 per eV per atom."]}, "run_times": {"this_calculation": ["VASP, vdW-DF-cx single point (1 atom, 200 k-points, spin-polarised, light settings): 12 s on 16 vCPUs (Intel Xeon).", "The learned potential PET-OMat, finite-difference Hessian to precondition DFT's relaxation, 2 runs (1 atom): 9 s each on 4 vCPUs (AMD EPYC).", "VASP, vdW-DF-cx relaxation, 2 runs (1 atom): 51 s (2,000 k-points, 4 steps) and 87 s (17×17×17 k-mesh, 5 steps) on 16 vCPUs.", "VASP, vdW-DF-cx single point with band energies (1 atom, 12×12×12 k-mesh, bands at 424 k-points): 23 s on 16 vCPUs (Intel Xeon).", "Together these used 47 vCPU-minutes."]}}